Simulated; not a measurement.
{"formula": "SrCa2BiN", "space_group": "P4/mmm", "property": "point defect", "of": {"defect": "N on Bi's site"}, "method": {"name": "r²SCAN+rVV10 supercell at one k-point, searched from several starting structures in PBEsol, corrected for its size, and set against HSE06's band edges", "program": "VASP 6.6.1, with our DFT code for the band edges and the permittivity, and pydefect 0.10.1 for the correction"}, "notes": ["An electron that might trap itself beside it wasn't sought. Only the nearest neighbours are listed, so longer bonds may be left out.", "The remaining notes are on the crystal's structure and ground state.", "The ground state's two gaps alone don't show whether spin–orbit coupling has inverted the bands.", "Without spin–orbit coupling, the gap in r²SCAN+rVV10 of a compound of Pb, Bi or Po can be far wider than the real one, as it is in PbTe and Bi₂Te₃.", "With spin–orbit coupling a gap in r²SCAN+rVV10 is usually too narrow, unless the bands are inverted, so it needn't be nearer the real one than the gap without."], "caution": "Some of these results are doubtful; see the notes after them.", "values": {"stable_charges": null, "transition_levels": null, "formation_energy_with_fermi_level_at_valence_band_top_eV": null, "formation_energy_with_fermi_level_in_mid_gap_eV": null}, "structure": {"cell": {"a": 4.905, "c": 5.155}, "sites": [["Sr", "1a", 0, 0, 0], ["Ca", "2e", 0, 0.5, 0.5], ["Bi", "1c", 0.5, 0.5, 0], ["N", "1b", 0, 0, 0.5]], "relaxed_in": "r²SCAN+rVV10", "starting_structure": "a calculated one from the Alexandria database"}, "ground_state": {"method": "r²SCAN+rVV10", "program": "our DFT code", "energy_above_hull_meV_per_atom": 20, "magnetic_order": "none"}, "notes_on_the_results": {"notes": ["Charges from +2 to −2 were calculated, in a supercell of 50 atoms whose images lie 11.1 Å apart. There, at one mean-value k-point, away from Γ, VASP relaxed 18 defect structures with PBEsol, and then, with r²SCAN+rVV10, the best at each charge that the defect held. A relaxation stops, often at its first step in the second functional, once it is predicted to gain under 4 meV more in the first or 8 meV in the second, and that gain is counted. One that runs out of steps may have up to 50 meV left. The size correction (after Kumagai and Oba) uses a static permittivity of 24 to 31 by axis, from our DFT code's perturbation theory with r²SCAN. That functional gives this crystal a direct gap of only 0.51 eV, so the permittivity is a rough one, from a coarse k-mesh that avoids the points of high symmetry.", "The band edges are HSE06's, by our DFT code, 0.8 eV apart. Aligned by the mean electrostatic potential, HSE06's valence-band top lies 0.32 eV below r²SCAN+rVV10's, and its conduction-band bottom 0.06 eV above r²SCAN+rVV10's, whose gap is 0.45 eV with the supercell's settings. These values leave out spin–orbit coupling, which narrows the ground state's gap by 0.30 eV. Unless it is said below, a deep level stays put while those edges move, so its depth changes by that edge's shift.", "The defect's levels aren't settled, since at a charge of +2 the whole cell rearranged.", "The study goes on without counting those runs of the defect, so none of the numbers below is settled. That leaves no calculated state at a charge of +2, though one there may be stable. It may lie far lower, so any formation energy below may be far too high, and any charge beyond those that were calculated is a guess. As the Fermi level rises through the gap, the defect's charge goes from 0 to −1. (0/−1) lies 0.74 eV above the valence-band top and 0.09 eV below the conduction-band bottom.", "At a charge of 0, it has 4 Ca at 2.44 Å and 1 Sr at 3.66 Å, where Bi had 4 Sr at 3.47 Å and 8 Ca at 3.56 Å (of which 3 Sr are now 3.68 Å away and 4 Ca are now 4.89 to 4.94 Å away), and lies 1.5 Å off the site. At a charge of −1, with one unpaired electron and 33% of the atoms' spin on one N, it has 4 Ca at 2.39 Å, where Bi had 4 Sr at 3.47 Å and 8 Ca at 3.56 Å (of which 4 Sr are now 3.69 Å away and 4 Ca are now 4.96 to 4.99 Å away), and lies 1.6 Å off the site.", "Formation energy, not settled: 1.95 eV with the Fermi level in mid-gap (1.95 eV at the valence-band top and 1.86 eV at the conduction-band bottom), under the conditions of growth that favour the defect most, with chemical potentials, counted from the elements at 0 K, of −1.03 eV for N and −2.31 eV for Bi, in equilibrium with solid Ca₃BiN from the Materials Project and solid Ca₃N₂ from the Materials Project. Under the conditions that favour it least, it costs 1.25 eV more. These energies put the crystal 20 meV per atom above its competing phases of other formulas, which is within the functional's error, so it is taken as level with them, which narrows the chemical potentials' range or fixes them.", "At a charge of +2 at least one starting structure didn't settle, or rearranged the whole cell, and is left out.", "These further numbers aren't settled. A state at a charge of +2 isn't counted, since the whole cell rearranged. If it is counted, then by r²SCAN+rVV10's own states, at +2, 0, −1 and −2, the uncounted state at a charge of +2 misses being stable by 3.56 eV. A carrier in a wide orbital is counted from its band edge there, and moves with it from r²SCAN to HSE06. The energy of so spread a hole depends on the cell. At its one k-point, the perfect crystal's highest filled level lies 0.41 eV below the valence-band top."], "on_the_method": {"known_error": "This sort of defect wasn't checked systematically, but donors' levels deeper than 0.1 eV were 0.4 eV from measured ones on average, and anion vacancies' 0.6 eV; formation energies were 0.5 eV off for Schottky and Frenkel pairs, nearly all in halides, and a like calculation of neutral oxygen vacancies was 0.8 eV off."}}, "run_times": {"this_property": ["Our DFT code, r²SCAN single point, 2 runs (5 atoms): 6 s (5×5×5 k-mesh) and 8 s (320 k-points) on 4 vCPUs (AMD EPYC).", "Our DFT code, r²SCAN single point with band energies, 2 runs (5 atoms, 192 k-points): 6 s (bands at 3 k-points) and 10 s (bands at 113 k-points) on 4 vCPUs (AMD EPYC).", "Our DFT code, HSE06 single point (5 atoms, 128 k-points): 16 s on 16 vCPUs (Intel Xeon).", "Our DFT code, r²SCAN single point with band energies (5 atoms, 216 k-points, bands at 4 k-points): 5 s on 4 vCPUs (Intel Xeon).", "Our DFT code, r²SCAN DFPT permittivity and Born charges with their ground state (5 atoms, 5×5×5 k-mesh): 3.0 min on 4 vCPUs (Intel Xeon).", "Our DFT code, r²SCAN DFPT Γ-point phonons with their ground state (5 atoms, 5×5×5 k-mesh): 9.0 min on 4 vCPUs (Intel Xeon).", "pydefect, finite-size charge corrections, 18 runs: 2 to 3 s each on 4 vCPUs (AMD EPYC), summing to 50 s.", "Its runs, timed or not, include those on the perfect crystal, and any on an element, but not those behind its hull of competing phases."]}}